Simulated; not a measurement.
{"title": "HF breaking the Si–O back bond of (*O)₂Si(OH)₂, with H₂O as the proton's relay, on α-quartz SiO₂(0001) with 9.7 geminal silanols per nm²", "sort": "cleavage of a back bond", "process": "chemical etching, by neutral molecules or atoms in a vacuum, with no ions, light or solvent", "equation": "(*O)₂Si(OH)₂ + HF(g) + H₂O(g) → (*O)SiF(OH)₂ + *OH + H₂O(g)", "notation": "A star marks an atom that is bound to the rest of the solid, a dot a dangling bond, and (g) one molecule or atom in the gas.", "surface": "α-quartz SiO₂(0001) with 9.7 geminal silanols per nm².", "molecules": ["HF, hydrogen fluoride", "H₂O, water"], "series": [{"series": "A molecule breaks one of a surface atom's bonds (the proton's relay: H₂O; the surface: α-quartz SiO₂(0001) with 9.7 geminal silanols per nm²; the site: 1; the bond: to *O (a back bond); the atom's end groups: (OH)₂; the atom's bonds to the solid: 2)", "what_changes": "the etchant", "here": "HF"}, {"series": "A molecule breaks one of a surface atom's bonds (the etchant: HF; the surface: α-quartz SiO₂(0001) with 9.7 geminal silanols per nm²; the site: 1; the bond: to *O (a back bond); the atom's end groups: (OH)₂; the atom's bonds to the solid: 2)", "what_changes": "the proton's relay", "here": "H₂O"}, {"series": "A molecule breaks one of a surface atom's bonds (the etchant: HF; the proton's relay: H₂O; the surface: α-quartz SiO₂(0001) with 9.7 geminal silanols per nm²; the site: 1; the bond: to *O (a back bond); the atom's bonds to the solid: 2)", "what_changes": "the atom's end groups", "here": "(OH)₂"}, {"series": "A molecule breaks one of a surface atom's bonds (the etchant: HF; the proton's relay: H₂O; the atom's end groups: (OH)₂; the atom's bonds to the solid: 2; the kind of bond: one to the solid)", "what_changes": "the surface and its site", "here": "α-quartz SiO₂(0001) with 9.7 geminal silanols per nm²; site 1; (*O)₂Si(OH)₂; bond to *O (a back bond)"}], "method": {"slab": "The slab was cut from the bulk crystal, with five planes of Si. Its lowest layers are held at the bulk's places, and their cut bonds are capped with OH. Its top was annealed with the learned potential PET-MAD-S 1.6, and r²SCAN+rVV10 then chose among several forms. For this record DFT relaxed all but the 56 held atoms of the slab's 147 (Si₃₅H₂₈O₈₄), in a periodic cell of 12.88 by 12.88 Å at 120° (1.44 nm²) that is 25 Å high.", "dft": "Plane-wave PAW DFT, with a cutoff of 570 eV (around which the plane waves fade out), the Γ point alone, Gaussian smearing of 0.01 eV and a dipole correction. Each gas is one molecule in a box, at the same cutoff. Structures were converged on r²SCAN+rVV10's own forces, to 0.03 eV/Å unless a doubt says otherwise, by our optimiser, in which a learned potential only chooses the next point. Each energy is then a single point with a search for lower electronic states, magnetic ones included. The values in HSE06-D3(BJ), rev-vdW-DF2, RPBE and ωB97M-V are such single points on r²SCAN+rVV10's structures, and not those methods' own minima or saddles. RPBE has no dispersion term, so can put a state that dispersion binds, as it does a large adsorbed molecule, far too high.", "search": "Paths were searched with the potential PET-MAD (PET-MAD-S 1.6, learned from r²SCAN without spin), with D3(BJ) added. From 2 choices of reacting atoms it relaxed 155 poses with the bonds half made, tried to climb from 9 of them to saddles, and drove the bonds from 16 other starts, and found 13 paths, repeats included. 7 of the lowest paths were then tried in DFT. The record gives one that runs downhill from the gas if there is one, and otherwise the lowest, preferring those without side reactions. Each saddle has a negative curvature in DFT, and was followed down on both sides. A lower path, or another reaction altogether, may exist. Any barrier between the gas and the path's start wasn't searched for in DFT. Beside those counts, a second search from 24 new starts, with another learned potential, offered DFT two further paths. The lowest product was also sought by a second search, from new starts. Adsorbed forms were then sought again, by 236 relaxations on PET-MAD, this time also keeping those in which a proton passes to a base. DFT relaxed none of the new forms.", "clusters": "A value “on a cluster” is the slab's in ωB97M-V, plus the named method's less ωB97M-V's on H9FO5Si2, which is cut from each structure around the reacting atoms, with H on its 4 cut bonds. A gas is its own cluster. Those runs are the DFT code's, all-electron and scalar-relativistic, with the functionals in x2c-TZVPPall with added diffuse functions, and with no counterpoise correction. CCSD(T) is on restricted Hartree–Fock orbitals, with a frozen core and frozen natural orbitals, in x2c-TZVPPall, and MP2 adds the step to x2c-QZVPPall with diffuse functions, without extrapolating. Whatever the cluster leaves out, such as most of a molecule's binding by dispersion, stays the hybrid's. As a test of the cut, the change from r²SCAN+rVV10 to ωB97M-V in the barrier differs by 0.03 eV between cluster and slab, or 2% of that value. The lowest product has a cluster of its own, around its reacting atoms and any other changed bonds, which is cut from the surface before the step too. No test of that cut is given.", "zero_point_terms": "They are harmonic, from the vibrations of 13 atoms at and around the reacting bonds, with all the others held.", "warnings": "The optimiser's points go through the program's interface for dynamics, which can warn of a trajectory's energy whenever the search jumps to an unrelated structure. A real change of electronic state at a given structure shows against its single point, and is then listed as a doubt."}, "known_errors": ["Where 17 saddles from the same search were set against experiments, mostly for small molecules on silicon and metals, r²SCAN+rVV10's energy from the gas was off by 0.38 eV on average (70% of their mean size), and too low in 16. Against seven measured activation energies of eliminations from silanes, halodisilanes and germanes in the gas, r²SCAN+rVV10 with zero-point terms was off by 0.18 eV on average (8%), and missed our mark on the changes between like reactions (0.28 eV off, or about 100% of their mean size). On those molecules ωB97M-V (7%) and CCSD(T) (5%) met our marks. The highest step of one atom's removal didn't predict the measured activation energies of eight whole etches of Si and SiO₂, and missed our mark. Three of those, all by halogens or their atoms, had a stage for which no path to a stable product was found, and the other five were off by 0.8 eV on average (about 80%).", "In a random 44 steps with a whole barrier, a harder search from another seed moved that by a mean 0.04 eV (3%), and lowered no highest saddle by over 0.05 eV, but in two it found only a barrier 0.3 or 0.5 eV (5 or 48%) higher. Of eight with a partial or stray path, it lowered one by 1.05 eV (75% of those barriers' mean). Of 11 with no barrier, it gave a saddle in one. ", "Energies are electronic ones, extrapolated to no smearing, with no zero-point, thermal or entropy terms and no spin–orbit coupling. They hold for this slab and coverage, and the slab's size wasn't varied for this case.", "A lower adsorbed form may still lie nearby. "], "reacting_bonds": {"mechanism_searched": "The reacting Si atom gains F, and the O atom from which it parts gains H. The proton goes by way of H₂O, which takes it and gives up one of its own.", "site_and_mechanism": "by a relay", "bonds_to_form": ["Si85–F148", "O150–H149", "O78–H151"], "bonds_to_break": ["F148–H149", "O150–H151", "Si85–O78"]}, "outcome": "Two saddles were found on the path. The step's largest rise is from the adsorbed complex to the products apart.", "values": [{"quantity": "barrier", "definition": "The energy of saddle 2 less that of the adsorbed complex. It's the path's largest rise from a minimum to a later saddle. The path itself starts 0.34 eV above the latter, and no barrier between those two was calculated. Each method takes its own largest such value, among the sound states that it calculated, so in RPBE it's from the adsorbed complex to saddle 1.", "eV": {"r²SCAN+rVV10": 1.4, "CCSD(T) on a cluster": 1.52, "HSE06-D3(BJ)": 1.57, "rev-vdW-DF2": 1.53, "RPBE": 1.98, "ωB97M-V": 1.43}, "agreement": "The slab's 4 methods with dispersion span 0.17 eV, or 12% of r²SCAN+rVV10's value.", "zero_point_term_to_add_eV": {"r²SCAN+rVV10": 0.04}}, {"quantity": "saddle's energy from the gas", "definition": "The energy of saddle 2 less that of the reactants apart. It's negative where the saddle lies below the gas's level. Each method takes its own largest such value, among the sound states that it calculated, so in RPBE it's from the reactants apart to saddle 1.", "eV": {"r²SCAN+rVV10": 0.32, "CCSD(T) on a cluster": 0.63, "HSE06-D3(BJ)": 0.56, "rev-vdW-DF2": 0.53, "RPBE": 1.41, "ωB97M-V": 0.51}, "agreement": "The slab's 4 methods with dispersion agree on the sign, and span 0.24 eV, or 75% of r²SCAN+rVV10's value. RPBE, without dispersion, has the same sign as r²SCAN+rVV10.", "zero_point_term_to_add_eV": {"r²SCAN+rVV10": 0.23}}, {"quantity": "reverse barrier", "definition": "The energy of saddle 2 less that of the path's end. It's the largest such rise on the way back from the path's end. Each method takes its own largest such value, among the sound states that it calculated, so in RPBE it's from the path's end to saddle 1.", "eV": {"r²SCAN+rVV10": 0.57, "CCSD(T) on a cluster": 0.64, "HSE06-D3(BJ)": 0.58, "rev-vdW-DF2": 0.53, "RPBE": 0.71, "ωB97M-V": 0.57}, "agreement": "The slab's 4 methods with dispersion span 0.05 eV, or 9% of r²SCAN+rVV10's value.", "zero_point_term_to_add_eV": {"r²SCAN+rVV10": 0.01}}, {"quantity": "largest rise", "definition": "Each method's own largest rise from one state to a later one, between the reactants and the products, among the states that it calculated. In r²SCAN+rVV10 it's from the adsorbed complex to the products apart. In r²SCAN+rVV10 its surface after the step lies 0.75 eV above the lowest product found, so a better way to the gas may need up to that much less.", "eV": {"r²SCAN+rVV10": 1.51, "CCSD(T) on a cluster": 1.52, "HSE06-D3(BJ)": 1.6, "rev-vdW-DF2": 1.59, "RPBE": 1.98, "ωB97M-V": 1.43}, "agreement": "The slab's 4 methods with dispersion span 0.17 eV, or 11% of r²SCAN+rVV10's value.", "zero_point_term_to_add_eV": {"r²SCAN+rVV10": -0.09}}, {"quantity": "adsorption energy", "definition": "The energy of the adsorbed complex less that of the reactants apart. It's negative where the gas binds, before it reacts. Only places near the reacting sites were searched.", "eV": {"r²SCAN+rVV10": -1.08, "CCSD(T) on a cluster": -0.89, "HSE06-D3(BJ)": -1.01, "rev-vdW-DF2": -1.0, "RPBE": -0.57, "ωB97M-V": -0.92}, "agreement": "The slab's 4 methods with dispersion agree on the sign, and span 0.16 eV, or 15% of r²SCAN+rVV10's value. RPBE, without dispersion, has the same sign as r²SCAN+rVV10.", "zero_point_term_to_add_eV": {"r²SCAN+rVV10": 0.19}}, {"quantity": "reaction energy", "definition": "The energy of the products apart less that of the reactants apart. It's negative where the step releases energy. The surface after was relaxed from this path's end, and may not be in its lowest form.", "eV": {"r²SCAN+rVV10": 0.43, "CCSD(T) on a cluster": 0.54, "HSE06-D3(BJ)": 0.59, "rev-vdW-DF2": 0.59, "RPBE": 0.86, "ωB97M-V": 0.51}, "agreement": "The slab's 4 methods with dispersion agree on the sign, and span 0.16 eV, or 37% of r²SCAN+rVV10's value. RPBE, without dispersion, has the same sign as r²SCAN+rVV10.", "zero_point_term_to_add_eV": {"r²SCAN+rVV10": 0.09}}, {"quantity": "reaction energy to the lowest product found", "definition": "The same equation's energy, to the lowest product of a separate search over sites and conformers, which a learned potential proposed and DFT relaxed. No path to that product was calculated. This case's series take this value. Its route or site: by a relay. In it O77 is bonded to H151 and Si70; Si85 is bonded to F148, O140, O120 and O78; F148 is bonded to Si85; H151 is bonded to O77.", "eV": {"r²SCAN+rVV10": -0.32, "CCSD(T) on a cluster": -0.19, "HSE06-D3(BJ)": -0.14, "rev-vdW-DF2": -0.18, "RPBE": 0.05, "ωB97M-V": -0.23}, "agreement": "The slab's 4 methods with dispersion agree on the sign, and span 0.18 eV, or 56% of r²SCAN+rVV10's value. RPBE, without dispersion, has the opposite sign to r²SCAN+rVV10."}, {"quantity": "reaction energy before anything leaves", "definition": "The energy of the path's end less that of the reactants apart.", "eV": {"r²SCAN+rVV10": -0.25, "CCSD(T) on a cluster": -0.02, "HSE06-D3(BJ)": -0.02, "rev-vdW-DF2": 0.0, "RPBE": 0.7, "ωB97M-V": -0.06}, "agreement": "The slab's 4 methods with dispersion span 0.25 eV, or 100% of r²SCAN+rVV10's value. RPBE, without dispersion, has the opposite sign to r²SCAN+rVV10.", "zero_point_term_to_add_eV": {"r²SCAN+rVV10": 0.22}}, {"quantity": "desorption energy of what leaves", "definition": "The energy of the products apart less that of the path's end. It includes the surface's relaxation afterwards, and no barrier to it was searched for. In r²SCAN+rVV10 its surface after the step lies 0.75 eV above the lowest product found, so a better way to the gas may need up to that much less.", "eV": {"r²SCAN+rVV10": 0.68, "CCSD(T) on a cluster": 0.55, "HSE06-D3(BJ)": 0.61, "rev-vdW-DF2": 0.59, "RPBE": 0.16, "ωB97M-V": 0.57}, "agreement": "The slab's 4 methods with dispersion agree on the sign, and span 0.11 eV, or 16% of r²SCAN+rVV10's value. RPBE, without dispersion, has the same sign as r²SCAN+rVV10.", "zero_point_term_to_add_eV": {"r²SCAN+rVV10": -0.13}}], "rate_constants": {"about": "log₁₀ of rates in s⁻¹ over one saddle at one site, by harmonic transition-state theory. Each takes its method's energies, and r²SCAN+rVV10's quantum vibrations of the atoms that the zero-point terms cover, with those under 50 cm⁻¹ raised to that. The spread is that of the methods with dispersion. It isn't the whole error, since tunnelling, other paths, anharmonic motion and the other atoms' entropy are left out. None is given where a barrier is too low for the theory, or from a molecule that the method binds by under 3kT. They haven't been checked against measurements, and aren't rates of growth or etching.", "tables": [{"of": "From the adsorbed complex over saddle 2. The molecule can desorb instead, so this doesn't rank gases by how readily they react. The products lie above this saddle, so the whole step can be far slower. In RPBE another of the path's rises is larger, so there the step can be slower than this.", "rates": [{"celsius": 25, "log10_per_second": {"r²SCAN+rVV10": -13.0, "CCSD(T) on a cluster": -15.0, "HSE06-D3(BJ)": -15.9, "rev-vdW-DF2": -15.2, "RPBE": -22.1, "ωB97M-V": -13.4}, "spread_in_decades": 2.9}, {"celsius": 250, "log10_per_second": {"r²SCAN+rVV10": -2.6, "CCSD(T) on a cluster": -3.8, "HSE06-D3(BJ)": -4.3, "rev-vdW-DF2": -3.9, "RPBE": -7.9, "ωB97M-V": -2.9}, "spread_in_decades": 1.7}, {"celsius": 600, "log10_per_second": {"r²SCAN+rVV10": 2.9, "CCSD(T) on a cluster": 2.2, "HSE06-D3(BJ)": 1.8, "rev-vdW-DF2": 2.1, "RPBE": -0.3, "ωB97M-V": 2.7}, "spread_in_decades": 1.1}]}, {"of": "Backwards from the path's end over saddle 2. The molecule can desorb instead, so this doesn't rank gases by how readily they react.", "rates": [{"celsius": 25, "log10_per_second": {"r²SCAN+rVV10": 2.5, "CCSD(T) on a cluster": 1.3, "HSE06-D3(BJ)": 2.3, "rev-vdW-DF2": 3.1, "RPBE": null, "ωB97M-V": 2.5}, "spread_in_decades": 1.8}, {"celsius": 250, "log10_per_second": {"r²SCAN+rVV10": 6.6, "CCSD(T) on a cluster": 5.9, "HSE06-D3(BJ)": 6.5, "rev-vdW-DF2": 7.0, "RPBE": null, "ωB97M-V": 6.6}, "spread_in_decades": 1.1}, {"celsius": 600, "log10_per_second": {"r²SCAN+rVV10": 8.8, "CCSD(T) on a cluster": 8.4, "HSE06-D3(BJ)": 8.7, "rev-vdW-DF2": 9.0, "RPBE": null, "ωB97M-V": 8.8}, "spread_in_decades": 0.6}]}]}, "states": {"about": "All of these are r²SCAN+rVV10's, unless a key names another method. An atom's number is its place in the cell, and a bonded neighbour is any atom within about 1.3 times the sum of the covalent radii, which at a saddle can be a mere contact. Energies count from the surface before the step, with any arriving gas far away. An imaginary wavenumber is from DFT's curvature along a direction that the optimiser's model gave, so its size is a lower limit. Stiff vibrations are the harmonic ones above 1300 cm⁻¹, of the atoms around the reacting bonds alone. A slab's gap and edges are those of the whole thin slab at its k-points, surface states and underside included, so they aren't the material's own. Where a molecule has no bound empty level, its LUMO is a state of its box. The dipole is the whole cell's, and is positive where its positive end is on top.", "in_order": [{"state": "the surface before the step", "is": "a minimum", "lengths_Å": {"Si85–O78": 1.62}, "stiff_vibrations_per_cm": [3460, 3601], "bonded_neighbours_Å": {"O78": "Si66 1.62, Si85 1.62", "Si85": "O140 1.62, O78 1.62, O77 1.62, O120 1.64"}, "bader_charges_e": {"O78": -1.68, "Si85": 3.35}, "gap_eV": {"r²SCAN+rVV10": 6.47, "HSE06-D3(BJ)": 7.65}, "band_edges_from_the_vacuum_eV": {"r²SCAN+rVV10": {"highest_filled": -8.38, "lowest_empty": -1.91}, "HSE06-D3(BJ)": {"highest_filled": -9.3, "lowest_empty": -1.64}}, "dipole_e_Å": -0.06, "angles_deg": {"Si85–O78–Si66": 138}}, {"state": "the first arriving gas", "is": "a molecule of HF", "lengths_Å": {"F148–H149": 0.92}, "stiff_vibrations_per_cm": [4095], "bonded_neighbours_Å": {"F148": "H149 0.92", "H149": "F148 0.92"}, "bader_charges_e": {"F148": -0.72, "H149": 0.72}, "homo_lumo_gap_eV": {"r²SCAN+rVV10": 9.73, "HSE06-D3(BJ)": 10.74}}, {"state": "the second arriving gas", "is": "a molecule of H₂O", "lengths_Å": {"O150–H151": 0.96}, "stiff_vibrations_per_cm": [1643, 3811, 3912], "bonded_neighbours_Å": {"O150": "H151 0.96, H152 0.96", "H151": "O150 0.96"}, "bader_charges_e": {"O150": -1.14, "H151": 0.57}, "homo_lumo_gap_eV": {"r²SCAN+rVV10": 7.22, "HSE06-D3(BJ)": 7.97}}, {"state": "the adsorbed complex", "is": "a minimum off the path, the lowest that was found with the gas whole, which may lie at another site", "energy_eV": -1.08, "lengths_Å": {"O150–H149": 1.43, "F148–H149": 1.0, "O150–H151": 0.98, "F148–H129": 1.6, "H151–O140": 1.8}, "stiff_vibrations_per_cm": [1697, 2621, 3505, 3559, 3599, 3782], "bonded_neighbours_Å": {"H129": "O122 0.99", "O140": "H147 0.97, Si85 1.62", "F148": "H149 1.00", "H149": "F148 1.00", "O150": "H152 0.97, H151 0.98", "H151": "O150 0.98"}, "bader_charges_e": {"H129": 0.68, "O140": -1.49, "F148": -0.78, "H149": 0.73, "O150": -1.19, "H151": 0.64, "sum over the atoms from the gas": 0.0}, "gap_eV": {"r²SCAN+rVV10": 6.44, "HSE06-D3(BJ)": 7.63}, "dipole_e_Å": -0.2}, {"state": "the path's start", "is": "a minimum", "energy_eV": -0.74, "lengths_Å": {"Si85–F148": 3.5, "O150–H149": 1.55, "O78–H151": 1.85, "F148–H149": 0.97, "O150–H151": 0.98, "Si85–O78": 1.64}}, {"state": "saddle 1", "is": "a saddle", "energy_eV": 0.11, "lengths_Å": {"Si85–F148": 1.8, "O150–H149": 0.98, "O78–H151": 1.26, "F148–H149": 1.82, "O150–H151": 1.17, "Si85–O78": 1.75}, "angles_deg": {"H149–F148–Si85": 103, "O78–Si85–F148": 83, "F148–H149–O150": 123, "H151–O150–H149": 96, "O150–H151–O78": 168, "Si85–O78–H151": 101}, "imaginary_wavenumber_per_cm": 281, "stiff_vibrations_per_cm": [1529, 1606, 1729, 2851, 3524, 3561, 3791], "bonded_neighbours_Å": {"O78": "Si66 1.65, Si85 1.75", "Si85": "O140 1.64, O120 1.66, O77 1.71, O78 1.75, F148 1.80", "F148": "Si85 1.80", "H149": "O150 0.98", "O150": "H149 0.98, H152 1.02, H151 1.17", "H151": "O150 1.17"}, "bader_charges_e": {"O78": -1.6, "Si85": 3.35, "F148": -0.86, "H149": 0.66, "O150": -1.23, "H151": 0.64}, "gap_eV": {"r²SCAN+rVV10": 5.98, "HSE06-D3(BJ)": 7.13}, "dipole_e_Å": 0.2}, {"state": "intermediate 1", "is": "a minimum", "energy_eV": 0.06, "lengths_Å": {"Si85–F148": 1.75, "O150–H149": 0.97, "O78–H151": 1.04, "F148–H149": 1.98, "O150–H151": 1.53, "Si85–O78": 1.81}}, {"state": "saddle 2", "is": "a saddle", "energy_eV": 0.32, "lengths_Å": {"Si85–F148": 1.68, "O150–H149": 0.96, "O78–H151": 1.0, "F148–H149": 2.44, "O150–H151": 1.7, "Si85–O78": 2.03}, "angles_deg": {"H149–F148–Si85": 103, "O78–Si85–F148": 75, "F148–H149–O150": 103, "H151–O150–H149": 105, "O150–H151–O78": 163, "Si85–O78–H151": 99}, "imaginary_wavenumber_per_cm": 87, "stiff_vibrations_per_cm": [1407, 1636, 3082, 3299, 3512, 3827, 3848], "bonded_neighbours_Å": {"O78": "H151 1.00, Si66 1.67, Si85 2.03", "Si85": "O140 1.64, O120 1.65, O77 1.66, O78 2.03, F148 1.68", "F148": "Si85 1.68", "H149": "O150 0.96", "O150": "H149 0.96, H152 0.99", "H151": "O78 1.00"}, "bader_charges_e": {"O78": -1.51, "Si85": 3.34, "F148": -0.88, "H149": 0.61, "O150": -1.22, "H151": 0.65}, "gap_eV": {"r²SCAN+rVV10": 6.0, "HSE06-D3(BJ)": 7.17}, "dipole_e_Å": 0.21}, {"state": "the path's end", "is": "a minimum", "energy_eV": -0.25, "lengths_Å": {"Si85–F148": 1.59, "O150–H149": 0.96, "O78–H151": 0.98, "F148–H149": 2.7, "O150–H151": 1.82, "Si85–O78": 3.14}, "stiff_vibrations_per_cm": [1630, 3333, 3439, 3501, 3661, 3842], "bonded_neighbours_Å": {"O78": "H151 0.98, Si66 1.61", "Si85": "F148 1.59, O140 1.61, O120 1.63, O77 1.63", "F148": "Si85 1.59", "H149": "O150 0.96", "O150": "H149 0.96, H152 0.99", "H151": "O78 0.98"}, "bader_charges_e": {"O78": -1.48, "Si85": 3.35, "F148": -0.87, "H149": 0.6, "O150": -1.23, "H151": 0.63}, "gap_eV": {"r²SCAN+rVV10": 6.43, "HSE06-D3(BJ)": 7.62}, "dipole_e_Å": 0.14}, {"state": "the surface after the step", "is": "a minimum", "lengths_Å": {"Si85–F148": 1.59, "O78–H151": 0.97, "Si85–O78": 3.03}, "stiff_vibrations_per_cm": [3547, 3670, 3697], "bonded_neighbours_Å": {"O78": "H151 0.97, Si66 1.62", "Si85": "F148 1.59, O140 1.61, O77 1.63, O120 1.63", "F148": "Si85 1.59", "H151": "O78 0.97"}, "bader_charges_e": {"O78": -1.45, "Si85": 3.35, "F148": -0.87, "H151": 0.62}, "gap_eV": {"r²SCAN+rVV10": 6.39, "HSE06-D3(BJ)": 7.6}, "band_edges_from_the_vacuum_eV": {"r²SCAN+rVV10": {"highest_filled": -8.34, "lowest_empty": -1.95}, "HSE06-D3(BJ)": {"highest_filled": -9.28, "lowest_empty": -1.68}}, "dipole_e_Å": -0.09}, {"state": "the leaving gas", "is": "a molecule of H₂O", "lengths_Å": {"O150–H149": 0.96}, "stiff_vibrations_per_cm": [1642, 3809, 3912], "bonded_neighbours_Å": {"H149": "O150 0.96", "O150": "H149 0.96, H152 0.96"}, "bader_charges_e": {"H149": 0.57, "O150": -1.14}, "homo_lumo_gap_eV": {"r²SCAN+rVV10": 7.22, "HSE06-D3(BJ)": 7.97}}]}, "structures": {"about": "Positions in Å of the reacting groups and the atoms that hold them, with the vacuum along +z. The minima and saddles are r²SCAN+rVV10's. The slab is periodic in its plane, so two bonded atoms may be printed a cell apart.", "the path's start": "Si66 4.17 1.02 12.55; O77 1.51 -1.01 12.87; O78 3.63 0.16 13.84; Si85 2.35 -0.78 14.22; O120 1.44 0.07 15.28; O140 2.88 -2.19 14.77; F148 4.31 -1.19 17.10; H149 4.17 -0.23 16.96; O150 4.00 1.21 16.42; H151 3.94 1.00 15.46; H152 3.14 1.61 16.59", "saddle 1": "Si66 4.16 1.01 12.53; O77 1.57 -0.90 13.01; O78 3.67 0.17 13.87; Si85 2.47 -0.96 14.46; O120 1.40 -0.10 15.40; O140 2.66 -2.58 14.34; F148 3.56 -1.02 15.89; H149 3.56 0.70 16.48; O150 3.84 1.46 15.92; H151 3.88 0.86 14.91; H152 3.04 2.05 15.74", "saddle 2": "Si66 4.16 1.04 12.55; O77 1.65 -1.17 13.14; O78 3.59 0.21 13.88; Si85 2.25 -1.09 14.69; O120 1.40 0.11 15.44; O140 1.73 -2.55 15.22; F148 3.63 -1.23 15.65; H149 3.69 0.90 16.84; O150 3.97 1.53 16.16; H151 3.91 0.65 14.71; H152 3.16 2.05 15.92", "the path's end": "Si66 4.25 1.09 12.48; O77 1.38 -1.32 13.52; O78 4.02 0.11 13.74; Si85 1.57 -1.28 15.14; O120 1.02 0.14 15.70; O140 0.84 -2.46 15.96; F148 3.11 -1.39 15.53; H149 3.56 0.87 16.92; O150 3.80 1.44 16.19; H151 3.89 0.53 14.62; H152 2.99 1.94 15.93"}, "run_times": ["search for the lowest product with the learned potential PET-MAD and D3(BJ), 2 runs (149 to 152 atoms): 686 to 820 s each on 16 vCPUs (AMD EPYC).", "search for the step's paths with the learned potential PET-MAD and D3(BJ) (152 atoms): 6,965 s on 16 vCPUs (AMD EPYC).", "starts for a second search with the learned potential PET-MAD and D3(BJ) (152 atoms): 355 s on 8 vCPUs (AMD EPYC).", "searches for saddles and their ends with a learned potential, and not DFT (152 atoms): 164 s on one shared H100.", "single points on a second search's paths with the learned potential PET-MAD and D3(BJ) (152 atoms): 350 s on 4 vCPUs (AMD EPYC).", "r²SCAN+rVV10 relaxation, with the learned potential PET-MAD choosing the steps, 13 runs (147 to 152 atoms): 54 to 219 s each on 16 vCPUs (AMD EPYC, Intel Xeon).", "r²SCAN+rVV10 single point, with a search for lower electronic states, 18 runs (147 to 152 atoms): 62 to 120 s each on 16 vCPUs (AMD EPYC, Intel Xeon).", "r²SCAN+rVV10 relaxation of a molecule in the DFT code, with the learned potential PET-MAD choosing the steps, 3 runs (2 to 3 atoms): 11 to 39 s each on 8 vCPUs (AMD EPYC).", "r²SCAN+rVV10 single point of a molecule in the DFT code, with a search for lower electronic states, 3 runs (2 to 3 atoms): 12 to 32 s each on 8 vCPUs (AMD EPYC).", "r²SCAN+rVV10 search for saddles and their ends in the DFT code, with the learned potential PET-MAD choosing the steps (152 atoms): 1,595 s on 16 vCPUs (AMD EPYC).", "first guesses at the step's saddles with the learned potential PET-MAD and D3(BJ) (149 atoms): 344 s on 16 vCPUs (Intel Xeon).", "relaxations with a learned potential, and not DFT (149 atoms): 46 s on one shared H100.", "checks of the proposed structures with the learned potential PET-MAD and D3(BJ) (149 atoms): 18 s on 8 vCPUs (Intel Xeon).", "rev-vdW-DF2 single point, with a search for lower electronic states, 2 runs (147 to 149 atoms): 62 to 92 s each on 16 vCPUs (AMD EPYC).", "RPBE single point, with a search for lower electronic states, 2 runs (147 to 149 atoms): 42 to 45 s each on 16 vCPUs (AMD EPYC).", "HSE06-D3(BJ) single point, with a search for lower electronic states, 2 runs (147 to 149 atoms): 12 to 30 s each on one H200.", "ωB97M-V single point, with a search for lower electronic states, 2 runs (147 to 149 atoms): 23 to 34 s each on one H200.", "rev-vdW-DF2 single point of a molecule in the DFT code, with a search for lower electronic states, 3 runs (2 to 3 atoms): 9 to 19 s each on 8 vCPUs (AMD EPYC).", "RPBE single point of a molecule in the DFT code, with a search for lower electronic states, 3 runs (2 to 3 atoms): 6 to 12 s each on 8 vCPUs (AMD EPYC).", "HSE06-D3(BJ) single point of a molecule in the DFT code, with a search for lower electronic states, 3 runs (2 to 3 atoms): 12 to 17 s each on 8 vCPUs (AMD EPYC).", "ωB97M-V single point of a molecule in the DFT code, with a search for lower electronic states, 3 runs (2 to 3 atoms): 30 to 48 s each on 8 vCPUs (AMD EPYC).", "rev-vdW-DF2 single points on 5 structures in the DFT code, with a search for lower electronic states (152 atoms): 339 s on 16 vCPUs (AMD EPYC).", "RPBE single points on 5 structures in the DFT code, with a search for lower electronic states (152 atoms): 258 s on 16 vCPUs (AMD EPYC).", "HSE06-D3(BJ) single points on 5 structures in the DFT code, with a search for lower electronic states (152 atoms): 61 s on one H200.", "ωB97M-V single points on 5 structures in the DFT code, with a search for lower electronic states (152 atoms): 115 s on one H200.", "r²SCAN+rVV10 force constants by finite differences in the DFT code, 6 runs (147 to 152 atoms): 539 to 1,350 s each on 16 vCPUs (AMD EPYC).", "r²SCAN+rVV10 force constants by finite differences in the DFT code, 3 runs (2 to 3 atoms): 25 to 64 s each on 8 vCPUs (AMD EPYC).", "search for adsorbed complexes with the learned potential PET-MAD and D3(BJ), 2 runs (152 atoms): 1,141 to 1,359 s each on 16 vCPUs (AMD EPYC).", "single points of a molecule or a capped cluster in HSE06-D3(BJ), ωB97M-V, r²SCAN+rVV10, in a triple-zeta basis, in the DFT code, 11 runs (2 to 17 atoms): 3 to 17 s each on 8 vCPUs (AMD EPYC, AMD EPYC 9755).", "CCSD(T) of a molecule or a capped cluster in a triple-zeta basis, with MP2 in a quadruple-zeta one, in the DFT code, 8 runs (12 to 17 atoms): 25 to 80 s each on 16 vCPUs (AMD EPYC, AMD EPYC 9755, Intel Xeon).", "CCSD(T) of a molecule or a capped cluster in a triple-zeta basis, with MP2 in a quadruple-zeta one, in the DFT code, 3 runs (2 to 3 atoms): 4 to 6 s each on 8 vCPUs (AMD EPYC)."]}